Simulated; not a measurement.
{"formula": "CaCl3F12", "space_group": "R3c", "property": "orbital make-up of the electronic states", "method": {"name": "r²SCAN, with Löwdin's projections of the states", "program": "our DFT code", "known_error": "In our tests on 61 crystals, our DFT code and VASP agreed within 0.05 eV on a centre and 1 point on a share nine times in ten, but another choice of orbitals often changes a share by 10 to 60% of itself, and typically moves a centre by 0.1 eV, or by 0.3 for an early metal's d and 0.7 for a metal's p."}, "notes": ["Our DFT code projects the states on free atoms' orbitals, made orthogonal by Löwdin's method, and our own script averages over energy, so counts and shares are approximate.", "A shell's centre is the mean energy of the middle 80% of its filled states, over all its element's atoms, and its marks are the means around their 10% and 90% points. Its count includes its share of the bonds, so a formally empty shell has one too.", "What a shell has below the lowest energy that is counted, as in the 2s bands of N, O and F, is left out, so its count can be short.", "Energies are from the Fermi level, and states are counted down to −12 eV. A shell may have gaps between its marks, so its centre is a mean and needn't be a level. Weight in a distant band can pull a mark far out, and the centre too.", "Densities of states are of both spins, and are converged to about 5%, except beside narrow peaks and in dips. Those at the Fermi level are averaged over about 0.1 eV, so beside a steep edge they take in its tail.", "The rest of the states lies in shells that aren't named, such as most elements' outer s, or in no orbital, as between the atoms. Most metals' empty p shells aren't projected on, so their neighbours' counts and shares take in part of that weight.", "The empty d shell of Ca is projected on for the shares, and not for the counts.", "The d shell of Ca is wide enough to take in part of the neighbours' states, so its weight at the Fermi level can be too high.", "The remaining notes are on the crystal's structure and ground state.", "Without a U, r²SCAN can turn an insulating oxide or halide with moments into a metal.", "r²SCAN can give a metal moments that are too large, or that the real one lacks, and can choose the wrong order."], "caution": "The crystal's structure or ground state is in some doubt; see the notes after the results.", "values": {"filled_shells": {"Cl 3p": {"electrons_per_atom": 3.2, "centre_eV": -5.16, "lower_mark_eV": -7.4, "upper_mark_eV": -0.2}, "F 2p": {"electrons_per_atom": 5.4, "centre_eV": -2.76, "lower_mark_eV": -6.1, "upper_mark_eV": -1.2}}, "states_at_the_fermi_level_per_eV_per_atom": 0.75, "mean_states_per_eV_per_atom_in_ranges_from_the_fermi_level": {"−1.5 to 0 eV": 0.49, "−0.3 to 0 eV": 0.42, "0 to 0.3 eV": 0.21, "0 to 1.5 eV": 0.042}, "shares_at_the_fermi_level_percent": {"F 2p": 53, "Cl 3p": 46, "the rest": 1}, "states_at_the_fermi_level_per_eV_per_atom_of_its_element": {"Ca 3d": 0.031, "Cl 3p": 1.84, "F 2p": 0.54}}, "structure": {"cell": {"a": 10.776, "c": 16.385}, "sites": [["Ca", "6a", 0, 0, 0], ["Cl", "18b", 0.0056, 0.328, 0.2513], ["F", "18b", 0.0402, 0.5152, 0.9147], ["F", "18b", 0.0538, 0.1934, 0.577], ["F", "18b", 0.1812, 0.4002, 0.9243], ["F", "18b", 0.1819, 0.4786, 0.5893]], "relaxed_in": "r²SCAN", "starting_structure": "a calculated one from the Alexandria database"}, "ground_state": {"method": "r²SCAN", "program": "our DFT code", "energy_above_hull_meV_per_atom": 79, "magnetic_order": "ferromagnetic", "kind_of_order_is_decided_in_this_method": false}, "notes_on_the_results": {"notes": ["Within 1.5 eV of the Fermi level the density of states, per eV and atom and averaged over about 0.1 eV, is highest (1.37) at the lower end of that range. Within 1.5 eV of the Fermi level it is lowest (0.000) at the upper end of that range.", "The remaining notes are on the crystal's structure and ground state.", "The magnetic order is undecided, since the lowest states are too close to rank with confidence.", "The ground state's Fermi level lies less than 0.1 eV below a gap of about 4.3 eV, with 2 holes between them for every 32 atoms."]}, "run_times": {"this_property": ["Our DFT code, r²SCAN single point with density of states, 2 runs (32 atoms, 5×5×5 k-mesh, 8×8×8 k-mesh for the density of states, spin-polarised): 2.1 to 2.5 min each on 16 vCPUs (AMD EPYC).", "Of these, the runs added for the analysis of the shells (methods run: r²SCAN) used 33 vCPU-minutes.", "Of these, the runs added for the analysis of the Fermi level (methods run: r²SCAN) used 40 vCPU-minutes.", "A calculation may also rest on runs that weren't added for it."]}}